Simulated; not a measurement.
{"formula": "PrSi2", "space_group": "I4_1/amd", "property": "electric field gradients and quadrupole couplings", "method": {"name": "r²SCAN", "program": "our DFT code", "known_error": "In our tests on 74 crystals, 83 quadrupole couplings of various elements lay typically 10% from the measured ones, and within 25% four times in five, though small ones can be far off."}, "notes": ["The gradients are for atoms at rest. Vzz is the tensor's principal value of largest size.", "In our tests on five metals of lanthanides with 4f in the core, each relaxed in both codes, our DFT code's and VASP's gradients at atoms other than the lanthanide and Pt differed by up to a quarter, and small ones and their asymmetries by more.", "The remaining notes are on the crystal's structure and ground state.", "Pr is calculated as trivalent, with its 4f electrons held in the core, so their moment and levels are left out. Its PAW file is pslibrary's, regenerated with an added f projector that was set by agreement with VASP."], "caution": "Some of these results are doubtful; see the notes after them.", "values": {"sites": {"Pr": {"Vzz_1e21_V_per_m2": null}, "Si": {"Vzz_1e21_V_per_m2": -2.71, "asymmetry": 0.9, "Vzz_axis": "at right angles to c"}}}, "structure": {"origin_choice": 2, "cell": {"a": 4.304, "c": 13.717}, "sites": [["Pr", "4a", 0, 0.75, 0.125], ["Si", "8e", 0, 0.25, 0.29]], "relaxed_in": "r²SCAN", "starting_structure": "a calculated one from the Materials Project"}, "ground_state": {"method": "r²SCAN", "program": "our DFT code", "energy_above_hull_meV_per_atom": 10, "magnetic_order_without_4f_moments": "none"}, "notes_on_the_results": {"notes": ["In 10²¹ V/m², Vzz comes out as −1.77 (asymmetry 0.00) at Pr. That isn't given as a value, since the 4f electrons are frozen as a round shell, which leaves out their own gradient.", "By Löwdin's projections, Si's p orbital along the axis of Vzz holds 1.13 electrons, and the two across it 0.90 each on average. These counts move charge from anions to cations, so they compare only between sites with like neighbours, and to about 0.03 electron. In our tests such counts followed large changes of a gradient, but not always those of about 10%.", "Where the asymmetry is near 1, Vzz's sign and axis say little.", "The remaining notes are on the crystal's structure and ground state.", "Learned potentials relaxed some other structures of this formula and put them higher, and DFT didn't calculate them, so one may still be lower."]}, "run_times": {"this_property": ["Our DFT code, r²SCAN single point with electric field gradients (6 atoms, 3,200 k-points): 6 s on 16 vCPUs (AMD EPYC).", "Our DFT code, r²SCAN single point with electric field gradients (6 atoms, 1,728 k-points): 12 s on 4 vCPUs (AMD EPYC).", "Our DFT code, r²SCAN single point (6 atoms, 800 k-points): 8 s on 4 vCPUs (AMD EPYC).", "Together these used 2.9 vCPU-minutes."]}}